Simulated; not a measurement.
{"formula": "Nb4CuSi", "space_group": "P4/mcc", "property": "dilute substitutional solute", "of": {"solute": "B", "on_the_site_of": "Si"}, "method": {"name": "r²SCAN supercell, relaxed in a fixed cell and corrected for its strain", "program": "dft", "known_error": "In pure non-magnetic metals, plain r²SCAN missed 22 measured heats of solution by 0.13 eV on average and up to 0.5, 32 changes of volume by 0.6 Å³ and up to 3.8, with transition metals' the worst, and 18 bindings with a vacancy by 0.07 eV and up to 0.2, and all three heats at saturation were 0.3 to 0.7 eV too high; no compound was checked."}, "notes": ["One atom of B took the place of one of Si in a supercell of 48 atoms that repeats every 10.1 Å, and the atoms were relaxed in the fixed cell."], "values": {"replaces": "Si", "heat_of_solution_from_its_element_eV": -1.25, "chemical_potential_of_the_replaced_atom_for_that_heat_from_its_element_eV": -1.97, "heat_of_solution_at_saturation_eV": 0.67, "change_of_volume_Å3_per_solute_atom": -7.2}, "structure": {"cell": {"a": 6.21, "c": 5.029}, "sites": [["Nb", "8m", 0.1591, 0.3417, 0], ["Cu", "2a", 0, 0, 0.25], ["Si", "2c", 0.5, 0.5, 0.25]], "relaxed_in": "r²SCAN", "starting_structure": "a calculated one from the Materials Project"}, "ground_state": {"method": "r²SCAN", "program": "dft", "energy_above_hull_meV_per_atom": 52, "magnetic_order": "none"}, "notes_on_the_results": {"notes": ["Its heat of solution on Si is −1.25 eV, counted from α-rhombohedral B (space group R-3m), so dissolving it gives off heat. By these energies the host lies above a mixture of other phases, and so can't grow in equilibrium. The conditions that those would set stand in for its growth, with a chemical potential, counted from the element at 0 K, of −1.97 eV for Si. At saturation the heat on Si is 0.67 eV, with chemical potentials, counted from the elements at 0 K, of −1.93 eV for B and −1.97 eV for Si, in equilibrium with solid Nb₅Si₃ from the Materials Project and solid Nb₅SiB₂ from the Materials Project. The higher the heat at saturation, the less dissolves there. The other elements' sites weren't calculated, and may be cheaper. The host lies 52 meV per atom above its competing phases of other formulas, and is taken as level with them for the chemical potentials, which is a convention: setting them by the host and some of those phases could move a heat by many times that much.", "Relaxing moves the nearest atoms: 2 Si by under 0.01 Å; 8 Nb by 0.10 Å inwards. The B stays on the site, and as nearest neighbours has 2 Si at 2.51 Å and 8 Nb at 2.55 Å. By the cell's stress and the host's bulk modulus, each atom of B would shrink the crystal by 7.2 Å³, or 45% of a mean atom's volume. For the fixed cell's strain, 0.03 eV has been taken off its energy there. This state has no moments, and no run started with one on the solute.", "No site between the atoms was calculated, and B usually prefers one in a metal. The cell was relaxed again after the B had been pushed 0.3 Å off its place, so that no symmetry could hold it. That gained no more than 0.02 eV. A lower form may still have been missed. Zero-point motion and the entropy of vibrations are left out."]}, "run_times": {"this_property": ["Choice of a supercell: 2 s on 16 vCPUs (AMD EPYC).", "r²SCAN single point, 3 runs (12 atoms, 768 k-points): 13 to 15 s each on 4 vCPUs (AMD EPYC), summing to 41 s.", "r²SCAN single point, 2 runs (48 atoms): 29 s (3×3×3 k-mesh, spin-polarised) and 64 s (192 k-points) on 16 vCPUs.", "r²SCAN relaxation in a fixed cell, 3 runs (48 atoms, 3×3×3 k-mesh): from 25 s (4 steps) to 46 s (6 steps) on 16 vCPUs, summing to 1.9 min.", "Together these used 58 vCPU-minutes.", "Its runs, timed or not, include those on the perfect crystal, but not any shared ones behind its elements' energies and its competing phases."]}}